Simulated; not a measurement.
{"formula": "Ba2IrNSe", "space_group": "P4/mmm", "property": "electric field gradients and quadrupole couplings", "method": {"name": "r²SCAN+rVV10", "program": "dft", "known_error": "These runs use's own PAW data, which differ from the ground state's."}, "notes": ["The gradients are for atoms at rest. Vzz is the tensor's principal value of largest size. A coupling is the size of eQVzz/h, for the isotope's tabulated quadrupole moment Q (Stone, IAEA, INDC(NDS)-0833, 2021).", "Spin–orbit coupling is left out, which can move the gradients at and beside Ir. In our tests it moved some heavy elements' by next to nothing, and Bi's in Bi₂Se₃ by over half."], "caution": "Some of these results are doubtful; see the notes after them.", "structure": {"cell": {"a": 5.748, "c": 3.763}, "sites": [["Ba", "2e", 0, 0.5, 0.5], ["Ir", "1a", 0, 0, 0], ["N", "1b", 0, 0, 0.5], ["Se", "1c", 0.5, 0.5, 0]], "relaxed_in": "r²SCAN+rVV10", "starting_structure": "a calculated one from the Alexandria database"}, "values": {"sites": {"Ba": {"Vzz_1e21_V_per_m2": -12.6, "asymmetry": 0.99, "isotope": "137Ba", "quadrupole_coupling_size_MHz": 71.9, "highest_NQR_line_MHz": 41.4}, "Ir": {"Vzz_1e21_V_per_m2": -61.2, "asymmetry": 0.0, "Vzz_axis": "along c (towards a neighbouring N)", "isotope": "191Ir", "quadrupole_coupling_size_MHz": 1207, "highest_NQR_line_MHz": 604}, "N": {"Vzz_1e21_V_per_m2": -4.59, "asymmetry": 0.0, "isotope": "14N", "quadrupole_coupling_size_MHz": 2.27, "highest_NQR_line_MHz": 1.7}, "Se": {"Vzz_1e21_V_per_m2": -9.57, "asymmetry": 0.0}}}, "ground_state": {"method": "r²SCAN+rVV10", "program": "dft", "energy_above_hull_meV_per_atom": 88, "magnetic_order": "none"}, "notes_on_the_results": {"notes": ["By Löwdin's projections in the DFT code, Ir's d orbitals hold 7.78 electrons, and dxy + dx²−y² − (dxz + dyz)/2 − dz² is +1.02, with z along the axis of Vzz. These counts move charge from anions to cations, so they compare only between sites with like neighbours, and to about 0.03 electron. A positive imbalance makes Vzz more positive, but uneven p orbitals, which aren't counted, often outweigh it.", "The gradient at Ir is less sure than the known error says.", "At Ba, N and Se, a coarser mesh of k-points may change the gradient by up to a quarter, or by 0.04 × 10²¹ V/m² where it is small.", "Where the asymmetry is near 1, Vzz's sign and axis say little."]}, "run_times": {"this_property": ["r²SCAN+rVV10 single point with electric field gradients (5 atoms, 2,940 k-points): 29 s on 4 vCPUs (Intel Xeon).", "r²SCAN+rVV10 single point with electric field gradients on a coarser k-mesh as a check (5 atoms, 1,536 k-points): 47 s on 4 vCPUs (Intel Xeon).", "r²SCAN+rVV10 single point (5 atoms, 648 k-points): 11 s on 4 vCPUs (AMD EPYC).", "Together these used 5.8 vCPU-minutes."]}}